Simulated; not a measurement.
{"formula": "ZrIrZnAl", "space_group": "F-43m", "property": "refractive index and optical absorption", "method": {"name": "r²SCAN by independent particles, moved to HSE06's gap, without excitons, local fields, phonons or spin–orbit coupling", "program": "dft", "known_error": "In our tests on 54 crystals with direct gaps over 1.2 eV, it missed the refractive index measured below the gap by 3% on average, while Abbe numbers were about a quarter too high, and absorption near the edge was often only half the measured."}, "notes": ["The onsets share the error of HSE06's gap. In our tests on nine compounds of Pd, Pt or Ir without moments, none an oxide, fluoride or chloride, HSE06 missed the measured gap by 0.3 eV on average, either way.", "The remaining notes are on the crystal's structure and ground state.", "In an intermetallic compound, boride, carbide or silicide of a transition metal, the gap in r²SCAN can be too wide as well as too narrow."], "caution": "Some of these results are doubtful; see the notes after them.", "structure": {"cell": {"a": 6.339}, "sites": [["Zr", "4a", 0, 0, 0], ["Ir", "4c", 0.25, 0.25, 0.25], ["Zn", "4d", 0.75, 0.75, 0.75], ["Al", "4b", 0.5, 0.5, 0.5]], "relaxed_in": "r²SCAN", "starting_structure": "a calculated one from the Alexandria database"}, "values": {"refractive_index_at_long_wavelengths": 4.83, "electronic_permittivity": 23.3, "refractive_index_at_589_nm": 4.97, "abbe_number": null, "onset_of_direct_absorption_at_1_per_μm_eV": 1.37, "onset_above_band_gap_eV": 1.0, "onset_of_direct_absorption_at_10_per_μm_eV": 1.45, "direct_absorption_at_589_nm_per_μm": 52, "efficiency_of_an_ideal_solar_cell_0.5_μm_thick_by_direct_absorption_percent": 3.6}, "ground_state": {"method": "r²SCAN", "program": "dft", "energy_above_hull_meV_per_atom": 75, "magnetic_order": "none"}, "notes_on_the_results": {"notes": ["Every transition is moved up by 0.29 eV, which makes the least direct gap 1.34 eV, as in HSE06. The band gap in HSE06 is 0.37 eV, and without phonons nothing is absorbed between the two.", "The transition across r²SCAN's least direct gap, at L, is allowed: its Kane energy 2|p|²/m is 1.32 eV, as a mean over polarisations. That is summed over the 2 transitions within about 0.03 eV of the lowest.", "Up to 8 eV, the mean ε₂, smoothed by 0.1 eV, has peaks of 29 at 1.7 eV, 32 at 2.9 eV, 23 at 4.1 eV and 11 at 6.8 eV.", "Light of 589 nm lies above the direct gap, so the index there is the real part of a complex one, which we haven't tested and which can change fast with the wavelength. The index doesn't rise from 656 nm to 486, where it is 5.04 and 4.70, so it has no Abbe number.", "Sunlight (AM1.5G) offers 67.3 mA/cm² above the band gap of 0.37 eV, of which a film 500 nm thick on a mirror, with no reflection at its front, absorbs 34.1 by direct transitions. With only the radiative loss of a perfect absorber with that gap, a film's efficiency would be 3.6%. With so indirect a gap a real film also absorbs with a phonon's help, as silicon does, and could be far more efficient."]}, "run_times": {"this_property": ["HSE06 single point with band energies (4 atoms, 6×6×6 k-mesh, bands at 1 k-point): 9 s on 16 vCPUs (AMD EPYC).", "r²SCAN single point with independent-particle optics (4 atoms, 8×8×8 k-mesh, 46 bands, k·p interpolation between the k-points): 19 s on 4 vCPUs (AMD EPYC).", "r²SCAN single point with independent-particle optics (4 atoms, 8×8×8 k-mesh, 1 k-point for the optics, 17 empty bands): 7 s on 4 vCPUs (AMD EPYC).", "Together these used 4.1 vCPU-minutes."]}}